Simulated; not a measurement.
{"formula": "LiVO2", "space_group": "R-3m", "property": "the elastic constants, and the bulk, shear and Young's moduli, in a hybrid", "method": {"name": "small strains in a hybrid, starting from the crystal as relaxed in PBE0", "program": "dft", "run_in": "PBE0", "as_run": ["The DFT code strained the relaxed crystal in PBE0. Its stresses aren't corrected for its coarse k-mesh, since we make no such correction for a magnetic insulator."], "in_general": "The crystal is strained slightly along each independent direction, in the hybrid that relaxed it and its own magnetic order. Each cell's atoms are relaxed on a coarse k-mesh, and r²SCAN's change of stress on a fine one corrects for that, except in a magnetic or correlated insulator, or where a strain nearly closes r²SCAN's gap. The moduli are Hill's means at 0 K. The DFT code relaxes the crystal and each strained cell's atoms, and gives the stresses. Our own scripts combine them and fit the constants."}, "notes": ["The DFT code strained the relaxed crystal in PBE0. Its stresses aren't corrected for its coarse k-mesh, since we make no such correction for a magnetic insulator."], "values": {"bulk_modulus_in_GPa": 133, "shear_modulus_in_GPa": 81, "Young's_modulus_in_GPa": 201}, "structure": {"cell": {"a": 2.917, "c": 14.513}, "sites": [["Li", "3a", 0, 0, 0], ["V", "3b", 0, 0, 0.5], ["O", "6c", 0, 0, 0.2431]], "relaxed_in": "PBE0", "starting_structure": "a calculated one from the Materials Project"}, "notes_on_the_results": {"notes": ["Elastic constants in GPa (atoms relaxed under strains of about 1%, x along a and y in the plane of a and b, averaged over magnetic domains): C₁₁ = 308, C₁₂ = 84.3, C₁₃ = 51.0, C₃₃ = 230, C₄₄ = 54.0, C₁₄ = −19.8.", "A polycrystal, by Hill's mean: bulk modulus 133 GPa, shear modulus 80.6 GPa, Young's modulus 201 GPa, Poisson's ratio 0.25."]}, "run_times": {"this_calculation": ["PBE0 relaxation in a fixed cell for the elastic constants, 9 runs (8 atoms, 120 k-points, spin-polarised): from 17 s (1 step) to 60 s (5 steps) on 16 vCPUs (Intel Xeon), summing to 5.1 min."]}}